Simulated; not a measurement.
{"formula": "Ba2Sr2Ga3", "space_group": "C2/m", "property": "plasma frequency and Fermi velocity", "method": {"name": "r²SCAN", "program": "The DFT code and BoltzTraP2 26.3.1", "known_error": "In our tests on 28 metals, its plasma frequencies missed the measured ones by 13% in the median and were mostly too high, most of all in the magnets Fe and FeSn, at 1.7 and 2.6 times the measured."}, "notes": ["BoltzTraP2 interpolated the bands from 636 irreducible k-points. The sums over the Fermi surface are at 300 K, without spin–orbit coupling. The plasma frequency is Drude's, unscreened. All electrons are taken to have one mean free path λ, which isn't calculated. Correlations that make electrons heavier are left out."], "values": {"plasma_frequency_eV": 2.67, "rms_fermi_velocity_1e5_m_per_s": 3.88, "resistivity_times_mean_free_path_1e-16_ohm_m2": 29.2, "lowest_plasma_frequency_eV": 1.78, "highest_plasma_frequency_eV": 3.61, "resistivity_times_mean_free_path_along_best_axis_1e-16_ohm_m2": 18.8, "resistivity_times_mean_free_path_along_worst_axis_1e-16_ohm_m2": 51.9}, "structure": {"cell": {"a": 15.562, "b": 4.106, "c": 8.685, "beta": 112.43}, "sites": [["Ba", "4i", 0.3251, 0, 0.7264], ["Sr", "4i", 0.4154, 0, 0.2203], ["Ga", "2a", 0, 0, 0], ["Ga", "4i", 0.0776, 0, 0.4757]], "relaxed_in": "r²SCAN", "starting_structure": "a calculated one from the Alexandria database"}, "ground_state": {"method": "r²SCAN", "program": "dft", "energy_above_hull_meV_per_atom": 96, "magnetic_order": "none"}, "notes_on_the_results": {"notes": ["The plasma frequency is 3.61 eV along b, 2.29 at 6° from c and 1.78 at 6° from the normal to the bc plane, with a root mean square of 2.67. On their own k-mesh, these sums have 0.66 states per eV and atom at the Fermi level.", "The resistivity times λ is 18.8 × 10⁻¹⁶ Ω m² along b, 33.1 at 3° from c and 51.9 at 3° from the normal to the bc plane, with a harmonic mean of 29.2."]}, "run_times": {"this_property": ["r²SCAN single point with band energies, 5 runs (7 atoms, 200 k-points): from 10 s (bands at 320 k-points) to 13 s (bands at 239 k-points) on 16 vCPUs, summing to 58 s.", "BoltzTraP2, band interpolation and Boltzmann transport, 3 runs (7 atoms, 6 bands): from 2 s (95 irreducible k-points) to 3 s (636 irreducible k-points) on 4 vCPUs (Intel Xeon), summing to 8 s.", "Together these used 16 vCPU-minutes."]}}